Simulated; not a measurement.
{"formula": "Ba4Nd2Cd3Se10", "space_group": "Cmc2_1", "property": "electric field gradients and quadrupole couplings", "method": {"name": "r²SCAN+rVV10", "program": "our DFT code", "known_error": "In our tests on 74 crystals, 83 quadrupole couplings of various elements lay typically 10% from the measured ones, and within 25% four times in five, though small ones can be far off."}, "notes": ["The gradients are for atoms at rest. Vzz is the tensor's principal value of largest size. A coupling is the size of eQVzz/h, for the isotope's tabulated quadrupole moment Q (Stone, IAEA, INDC(NDS)-0833, 2021). A site's number counts its element's sites in the structure's order.", "Any hyperfine field from the 4f moments of Nd is left out.", "The remaining notes are on the crystal's structure and ground state.", "Nd is calculated as trivalent, with its 4f electrons held in the core, so their moment and levels are left out. Its PAW file is pslibrary's, regenerated with an added f projector that was set by agreement with VASP.", "The gap in r²SCAN+rVV10 is typically 20 to 30% too narrow, by our tests."], "caution": "Some of these results are doubtful; see the notes after them.", "values": {"sites": {"Ba1": {"Vzz_1e21_V_per_m2": -3.5, "asymmetry": 0.96, "Vzz_axis": "towards a neighbouring Se", "isotope": "137Ba", "quadrupole_coupling_size_MHz": 20.0, "highest_NQR_line_MHz": 11.4}, "Ba2": {"Vzz_1e21_V_per_m2": -7.67, "asymmetry": 0.64, "Vzz_axis": "at 42° to its shortest bond (to Se)", "isotope": "137Ba", "quadrupole_coupling_size_MHz": 43.8, "highest_NQR_line_MHz": 23.3}, "Ba3": {"Vzz_1e21_V_per_m2": 6.36, "asymmetry": 0.18, "Vzz_axis": "along c", "isotope": "137Ba", "quadrupole_coupling_size_MHz": 36.3, "highest_NQR_line_MHz": 18.3}, "Ba4": {"Vzz_1e21_V_per_m2": -4.82, "asymmetry": 0.83, "Vzz_axis": "along a", "isotope": "137Ba", "quadrupole_coupling_size_MHz": 27.5, "highest_NQR_line_MHz": 15.2}, "Nd1": {"Vzz_1e21_V_per_m2": null}, "Nd2": {"Vzz_1e21_V_per_m2": null}, "Cd1": {"Vzz_1e21_V_per_m2": -9.93, "asymmetry": 0.79}, "Cd2": {"Vzz_1e21_V_per_m2": -10.3, "asymmetry": 0.61}, "Cd3": {"Vzz_1e21_V_per_m2": 5.45, "asymmetry": 0.32}, "Se1": {"Vzz_1e21_V_per_m2": -2.74, "asymmetry": 0.97}, "Se2": {"Vzz_1e21_V_per_m2": 2.99, "asymmetry": 0.23}, "Se3": {"Vzz_1e21_V_per_m2": -14.8, "asymmetry": 0.74}, "Se4": {"Vzz_1e21_V_per_m2": -12.4, "asymmetry": 0.96}, "Se5": {"Vzz_1e21_V_per_m2": -14.6, "asymmetry": 0.54}, "Se6": {"Vzz_1e21_V_per_m2": 19.2, "asymmetry": 0.09}, "Se7": {"Vzz_1e21_V_per_m2": 22.5, "asymmetry": 0.04}, "Se8": {"Vzz_1e21_V_per_m2": 8.31, "asymmetry": 0.56}, "Se9": {"Vzz_1e21_V_per_m2": 8.71, "asymmetry": 0.01}, "Se10": {"Vzz_1e21_V_per_m2": 8.53, "asymmetry": 0.25}}}, "structure": {"cell": {"a": 4.359, "b": 18.83, "c": 27.627}, "sites": [["Ba", "4a", 0, 0.0754, 0], ["Ba", "4a", 0, 0.0949, 0.181], ["Ba", "4a", 0, 0.3353, 0.2355], ["Ba", "4a", 0, 0.3337, 0.9509], ["Nd", "4a", 0, 0.0037, 0.3416], ["Nd", "4a", 0, 0.4163, 0.0962], ["Cd", "4a", 0, 0.2845, 0.5734], ["Cd", "4a", 0, 0.3417, 0.8029], ["Cd", "4a", 0, 0.3503, 0.3875], ["Se", "4a", 0, 0.0793, 0.6676], ["Se", "4a", 0, 0.0938, 0.5232], ["Se", "4a", 0, 0.1556, 0.8328], ["Se", "4a", 0, 0.1596, 0.3597], ["Se", "4a", 0, 0.2606, 0.1123], ["Se", "4a", 0, 0.2886, 0.7185], ["Se", "4a", 0, 0.2932, 0.4741], ["Se", "4a", 0, 0.4281, 0.5898], ["Se", "4a", 0, 0.4835, 0.7709], ["Se", "4a", 0, 0.4907, 0.4164]], "relaxed_in": "r²SCAN+rVV10", "starting_structure": "a calculated one from the Materials Project"}, "ground_state": {"method": "r²SCAN+rVV10", "program": "our DFT code", "energy_above_hull_meV_per_atom": 6, "magnetic_order_without_4f_moments": "none"}, "notes_on_the_results": {"notes": ["In 10²¹ V/m², Vzz comes out as −1.89 (asymmetry 0.94) at Nd1 and −3.37 (asymmetry 0.64) at Nd2. That isn't given as a value, since the 4f electrons are frozen as a round shell, which leaves out their own gradient.", "Where the asymmetry is near 1, Vzz's sign and axis say little."]}, "run_times": {"this_property": ["Our DFT code, r²SCAN+rVV10 single point with electric field gradients (38 atoms, 40 k-points): 1.9 min on 16 vCPUs (Intel Xeon)."]}}